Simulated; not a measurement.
{"material": "amorphous Si₀.₈La₀.₂O₁.₁₆N₀.₅ on GaN", "family": "amorphous insulators on GaN and silicon carbide", "design": {"channel": "GaN", "host": "Si", "guest": "La", "share": 0.2, "nitrogen": 0.3}, "what": "one periodic stack of amorphous Si₀.₈La₀.₂O₁.₁₆N₀.₅ and GaN(0001), with two interfaces", "formula": "Ga120La9H18N145O57Si36", "method": "Quenched from the melt with the learned potential PET-MAD, and partly relaxed in r²SCAN with the channel's inner planes held. The barriers use this stack's line-up, HSE06 edges for the channel, and dielectric-dependent PBE0 edges for the vibrating glass. The channel is two mirrored halves, whose backs are capped with hydrogen and face each other across a gap.", "check_against_measurements": {"summary": "Barriers for holes were compared with 18 photoemission values from three groups, mostly of simple oxides on GaN. A change of insulator within one group's values was 0.63 eV off, against 1.03 eV for predicting no change, but among the metal oxides alone it was hardly better than predicting no change. Barriers for electrons failed the same check (1.6 eV off, no better than no change), and oxynitrides, the interface's own dipole and the other properties are unchecked.", "properties": {"barrier for holes": {"bar": "missed, with an error in a change of 0.63 eV, where 0.5 was allowed and predicting no change gives 1.03", "least_change_taken_as_resolved": "0.65 eV"}}, "failed": {"barrier for electrons": "an error in a change of 1.63 eV, against a bar of 0.50 and 1.60 for predicting no change"}}, "known_limit": "Against 12 measured cases on GaN and SiC, ten of this method's conduction edges were within about 0.8 eV, as often high as low. MgO's was about 3 eV too low, and that of an oxide of Al and Ti 1.5 eV too high. So a change in the barrier for electrons between insulators was no better than predicting none.", "caveats": ["By our own rule, a cell is partly crystallised if its cations' strongest Bragg peak is over half a perfect crystal's. Glassy ones have 0.15 to 0.4 of it, and some lie between.", "The hybrid's gaps of these glasses can miss those of real films by about 2 eV either way. Silica's is 9.9 eV against a measured 8.9 (Afanas'ev and Stesmans, 2000), and MgO's barriers on GaN are 2.3 eV for holes and 0.1 for electrons, against a measured 1.2 and 2.8 (Supardan and colleagues, 2019)."], "against_photoemission": "This very pair wasn't compared. In the check's SiO₂ on GaN, the barrier for holes is within 0.1 eV of the median of 2 series of measurements (whose values span 1.2 eV). Nitrogen moves the valence edge, and this design may miss by another amount.", "quench_ps": 13.8, "partly_crystallised": false, "strongest_bragg_peak_of_the_cations": 0.191, "barriers_ev": {"electrons": 2.715, "holes": 0.208}, "r2scan_gap_at_one_k_point_ev": 1.136, "largest_force_left_ev_angstrom": 0.059, "structure_from_learned_potential": {"lattice_angstrom": [[9.567, 5.524, 0.0], [-9.567, 5.524, 0.0], [0.0, 0.0, 46.815]], "sites_fractional": [["Ga", 0.0021, 0.4995, 0.5911], ["Ga", 0.1628, 0.8277, 0.5982], ["Ga", 0.0046, 0.9995, 0.5984], ["Ga", 0.1699, 0.3407, 0.5983], ["Ga", 0.3376, 0.669, 0.6], ["Ga", 0.3386, 0.1665, 0.5989], ["Ga", 0.4959, 0.4984, 0.5974], ["Ga", 0.6673, 0.8342, 0.6026], ["Ga", 0.4986, 0.9977, 0.6025], ["Ga", 0.6691, 0.3371, 0.5976], ["Ga", 0.8304, 0.6676, 0.6002], ["Ga", 0.8317, 0.1654, 0.5977], ["N", 0.1712, 0.6655, 0.5851], ["N", 0.3315, 0.9973, 0.5869], ["N", 0.1726, 0.1725, 0.5871], ["N", 0.3335, 0.5043, 0.5848], ["N", 0.5017, 0.8361, 0.586], ["N", 0.4987, 0.3315, 0.584], ["N", 0.6647, 0.666, 0.5865], ["N", 0.8355, 0.9988, 0.5864], ["N", 0.663, 0.1655, 0.5865], ["N", 0.8374, 0.5048, 0.5852], ["N", 0.9975, 0.8297, 0.584], ["N", 0.9994, 0.3316, 0.5833], ["Ga", 0.1696, 0.6684, 0.5428], ["Ga", 0.3341, 1.0, 0.5443], ["Ga", 0.1677, 0.1673, 0.5441], ["Ga", 0.3335, 0.5012, 0.5434], ["Ga", 0.501, 0.8342, 0.5446], ["Ga", 0.4991, 0.3328, 0.543], ["Ga", 0.6668, 0.6676, 0.5444], ["Ga", 0.8329, 0.9985, 0.5443], ["Ga", 0.6652, 0.1655, 0.5442], ["Ga", 0.8323, 0.5013, 0.5428], ["Ga", 0.9992, 0.8325, 0.5434], ["Ga", 0.9999, 0.3315, 0.5421], ["N", 0.0, 0.5, 0.5302], ["N", 0.1667, 0.8333, 0.5302], ["N", 0.0, 0.0, 0.5302], ["N", 0.1667, 0.3333, 0.5302], ["N", 0.3333, 0.6667, 0.5302], ["N", 0.3333, 0.1667, 0.5302], ["N", 0.5, 0.5, 0.5302], ["N", 0.6667, 0.8333, 0.5302], ["N", 0.5, 0.0, 0.5302], ["N", 0.6667, 0.3333, 0.5302], ["N", 0.8333, 0.6667, 0.5302], ["N", 0.8333, 0.1667, 0.5302], ["Ga", 0.0, 0.5, 0.4884], ["Ga", 0.1667, 0.8333, 0.4884], ["Ga", 0.0, 0.0, 0.4884], ["Ga", 0.1667, 0.3333, 0.4884], ["Ga", 0.3333, 0.6667, 0.4884], ["Ga", 0.3333, 0.1667, 0.4884], ["Ga", 0.5, 0.5, 0.4884], ["Ga", 0.6667, 0.8333, 0.4884], ["Ga", 0.5, 0.0, 0.4884], ["Ga", 0.6667, 0.3333, 0.4884], ["Ga", 0.8333, 0.6667, 0.4884], ["Ga", 0.8333, 0.1667, 0.4884], ["N", 0.1667, 0.6667, 0.4747], ["N", 0.3333, 1.0, 0.4747], ["N", 0.1667, 0.1667, 0.4747], ["N", 0.3333, 0.5, 0.4747], ["N", 0.5, 0.8333, 0.4747], ["N", 0.5, 0.3333, 0.4747], ["N", 0.6667, 0.6667, 0.4747], ["N", 0.8333, 1.0, 0.4747], ["N", 0.6667, 0.1667, 0.4747], ["N", 0.8333, 0.5, 0.4747], ["N", 0.0, 0.8333, 0.4747], ["N", 1.0, 0.3333, 0.4747], ["Ga", 0.1667, 0.6667, 0.4329], ["Ga", 0.3333, 1.0, 0.4329], ["Ga", 0.1667, 0.1667, 0.4329], ["Ga", 0.3333, 0.5, 0.4329], ["Ga", 0.5, 0.8333, 0.4329], ["Ga", 0.5, 0.3333, 0.4329], ["Ga", 0.6667, 0.6667, 0.4329], ["Ga", 0.8333, 1.0, 0.4329], ["Ga", 0.6667, 0.1667, 0.4329], ["Ga", 0.8333, 0.5, 0.4329], ["Ga", 0.0, 0.8333, 0.4329], ["Ga", 1.0, 0.3333, 0.4329], ["N", 0.0, 0.5, 0.4192], ["N", 0.1667, 0.8333, 0.4192], ["N", 0.0, 0.0, 0.4192], ["N", 0.1667, 0.3333, 0.4192], ["N", 0.3333, 0.6667, 0.4192], ["N", 0.3333, 0.1667, 0.4192], ["N", 0.5, 0.5, 0.4192], ["N", 0.6667, 0.8333, 0.4192], ["N", 0.5, 0.0, 0.4192], ["N", 0.6667, 0.3333, 0.4192], ["N", 0.8333, 0.6667, 0.4192], ["N", 0.8333, 0.1667, 0.4192], ["Ga", 0.0, 0.5, 0.3774], ["Ga", 0.1667, 0.8333, 0.3774], ["Ga", 0.0, 0.0, 0.3774], ["Ga", 0.1667, 0.3333, 0.3774], ["Ga", 0.3333, 0.6667, 0.3774], ["Ga", 0.3333, 0.1667, 0.3774], ["Ga", 0.5, 0.5, 0.3774], ["Ga", 0.6667, 0.8333, 0.3774], ["Ga", 0.5, 0.0, 0.3774], ["Ga", 0.6667, 0.3333, 0.3774], ["Ga", 0.8333, 0.6667, 0.3774], ["Ga", 0.8333, 0.1667, 0.3774], ["N", 0.1667, 0.6667, 0.3637], ["N", 0.3333, 1.0, 0.3637], ["N", 0.1667, 0.1667, 0.3637], ["N", 0.3333, 0.5, 0.3637], ["N", 0.5, 0.8333, 0.3637], ["N", 0.5, 0.3333, 0.3637], ["N", 0.6667, 0.6667, 0.3637], ["N", 0.8333, 1.0, 0.3637], ["N", 0.6667, 0.1667, 0.3637], ["N", 0.8333, 0.5, 0.3637], ["N", 0.0, 0.8333, 0.3637], ["N", 1.0, 0.3333, 0.3637], ["H", 0.3333, 1.0, 0.342], ["H", 0.1667, 0.1667, 0.342], ["H", 0.3333, 0.5, 0.342], ["H", 0.5, 0.8333, 0.342], ["H", 0.6667, 0.6667, 0.342], ["H", 0.6667, 0.1667, 0.342], ["H", 0.8333, 0.5, 0.342], ["H", 0.0, 0.8333, 0.342], ["H", 1.0, 0.3333, 0.342], ["Ga", 0.9919, 0.5103, 0.9993], ["Ga", 0.1564, 0.8152, 0.9985], ["Ga", 0.9962, 0.9977, 0.0018], ["Ga", 0.164, 0.3282, 0.0012], ["Ga", 0.3283, 0.6557, 0.0028], ["Ga", 0.3211, 0.1474, 0.9992], ["Ga", 0.5011, 0.4931, 0.0017], ["Ga", 0.662, 0.8247, 0.997], ["Ga", 0.4987, 0.9945, 0.0032], ["Ga", 0.665, 0.3269, 0.0012], ["Ga", 0.8481, 0.6636, 0.0002], ["Ga", 0.8318, 0.1635, 0.0012], ["N", 0.1669, 0.6588, 0.0148], ["N", 0.3279, 0.9859, 0.0143], ["N", 0.1647, 0.1632, 0.0143], ["N", 0.3327, 0.4937, 0.0145], ["N", 0.4972, 0.8247, 0.0128], ["N", 0.4921, 0.3188, 0.0123], ["N", 0.6739, 0.6642, 0.0116], ["N", 0.8263, 0.9933, 0.013], ["N", 0.6645, 0.1601, 0.0151], ["N", 0.8234, 0.4907, 0.0161], ["N", 0.0028, 0.8368, 0.0149], ["N", 0.9971, 0.3373, 0.0118], ["Ga", 0.1664, 0.6663, 0.0561], ["Ga", 0.3319, 0.998, 0.0556], ["Ga", 0.167, 0.166, 0.0558], ["Ga", 0.333, 0.499, 0.0562], ["Ga", 0.5004, 0.8324, 0.0556], ["Ga", 0.4988, 0.3305, 0.0551], ["Ga", 0.6691, 0.6674, 0.0546], ["Ga", 0.8321, 0.9985, 0.0553], ["Ga", 0.6668, 0.1665, 0.0564], ["Ga", 0.8324, 0.4991, 0.0566], ["Ga", 0.0009, 0.8338, 0.0559], ["Ga", 0.9996, 0.335, 0.0549], ["N", 0.0, 0.5, 0.0691], ["N", 0.1667, 0.8333, 0.0691], ["N", 0.0, 0.0, 0.0691], ["N", 0.1667, 0.3333, 0.0691], ["N", 0.3333, 0.6667, 0.0691], ["N", 0.3333, 0.1667, 0.0691], ["N", 0.5, 0.5, 0.0691], ["N", 0.6667, 0.8333, 0.0691], ["N", 0.5, 0.0, 0.0691], ["N", 0.6667, 0.3333, 0.0691], ["N", 0.8333, 0.6667, 0.0691], ["N", 0.8333, 0.1667, 0.0691], ["Ga", 0.0, 0.5, 0.111], ["Ga", 0.1667, 0.8333, 0.111], ["Ga", 0.0, 0.0, 0.111], ["Ga", 0.1667, 0.3333, 0.111], ["Ga", 0.3333, 0.6667, 0.111], ["Ga", 0.3333, 0.1667, 0.111], ["Ga", 0.5, 0.5, 0.111], ["Ga", 0.6667, 0.8333, 0.111], ["Ga", 0.5, 0.0, 0.111], ["Ga", 0.6667, 0.3333, 0.111], ["Ga", 0.8333, 0.6667, 0.111], ["Ga", 0.8333, 0.1667, 0.111], ["N", 0.1667, 0.6667, 0.1246], ["N", 0.3333, 1.0, 0.1246], ["N", 0.1667, 0.1667, 0.1246], ["N", 0.3333, 0.5, 0.1246], ["N", 0.5, 0.8333, 0.1246], ["N", 0.5, 0.3333, 0.1246], ["N", 0.6667, 0.6667, 0.1246], ["N", 0.8333, 1.0, 0.1246], ["N", 0.6667, 0.1667, 0.1246], ["N", 0.8333, 0.5, 0.1246], ["N", 0.0, 0.8333, 0.1246], ["N", 1.0, 0.3333, 0.1246], ["Ga", 0.1667, 0.6667, 0.1664], ["Ga", 0.3333, 1.0, 0.1664], ["Ga", 0.1667, 0.1667, 0.1664], ["Ga", 0.3333, 0.5, 0.1664], ["Ga", 0.5, 0.8333, 0.1664], ["Ga", 0.5, 0.3333, 0.1664], ["Ga", 0.6667, 0.6667, 0.1664], ["Ga", 0.8333, 1.0, 0.1664], ["Ga", 0.6667, 0.1667, 0.1664], ["Ga", 0.8333, 0.5, 0.1664], ["Ga", 0.0, 0.8333, 0.1664], ["Ga", 1.0, 0.3333, 0.1664], ["N", 0.0, 0.5, 0.1801], ["N", 0.1667, 0.8333, 0.1801], ["N", 0.0, 0.0, 0.1801], ["N", 0.1667, 0.3333, 0.1801], ["N", 0.3333, 0.6667, 0.1801], ["N", 0.3333, 0.1667, 0.1801], ["N", 0.5, 0.5, 0.1801], ["N", 0.6667, 0.8333, 0.1801], ["N", 0.5, 0.0, 0.1801], ["N", 0.6667, 0.3333, 0.1801], ["N", 0.8333, 0.6667, 0.1801], ["N", 0.8333, 0.1667, 0.1801], ["Ga", 0.0, 0.5, 0.2219], ["Ga", 0.1667, 0.8333, 0.2219], ["Ga", 0.0, 0.0, 0.2219], ["Ga", 0.1667, 0.3333, 0.2219], ["Ga", 0.3333, 0.6667, 0.2219], ["Ga", 0.3333, 0.1667, 0.2219], ["Ga", 0.5, 0.5, 0.2219], ["Ga", 0.6667, 0.8333, 0.2219], ["Ga", 0.5, 0.0, 0.2219], ["Ga", 0.6667, 0.3333, 0.2219], ["Ga", 0.8333, 0.6667, 0.2219], ["Ga", 0.8333, 0.1667, 0.2219], ["N", 0.1667, 0.6667, 0.2356], ["N", 0.3333, 1.0, 0.2356], ["N", 0.1667, 0.1667, 0.2356], ["N", 0.3333, 0.5, 0.2356], ["N", 0.5, 0.8333, 0.2356], ["N", 0.5, 0.3333, 0.2356], ["N", 0.6667, 0.6667, 0.2356], ["N", 0.8333, 1.0, 0.2356], ["N", 0.6667, 0.1667, 0.2356], ["N", 0.8333, 0.5, 0.2356], ["N", 0.0, 0.8333, 0.2356], ["N", 1.0, 0.3333, 0.2356], ["H", 0.3333, 1.0, 0.2574], ["H", 0.1667, 0.1667, 0.2574], ["H", 0.3333, 0.5, 0.2574], ["H", 0.5, 0.8333, 0.2574], ["H", 0.6667, 0.6667, 0.2574], ["H", 0.6667, 0.1667, 0.2574], ["H", 0.8333, 0.5, 0.2574], ["H", 0.0, 0.8333, 0.2574], ["H", 1.0, 0.3333, 0.2574], ["O", 0.8468, 0.717, 0.6396], ["O", 0.6449, 0.3814, 0.7303], ["N", 0.5712, 0.4186, 0.8242], ["O", 0.1357, 0.0847, 0.7073], ["N", 0.2709, 0.058, 0.9617], ["La", 0.6803, 0.0744, 0.7284], ["O", 0.2709, 0.0156, 0.7785], ["O", 0.0271, 0.1733, 0.6702], ["O", 0.1453, 0.3819, 0.6356], ["O", 0.9916, 0.6629, 0.8273], ["O", 0.7009, 0.1728, 0.9149], ["La", 0.234, 0.5458, 0.8628], ["N", 0.1633, 0.8752, 0.7282], ["O", 0.5723, 0.249, 0.8642], ["Si", 0.9528, 0.4983, 0.8232], ["O", 0.5185, 0.0909, 0.8177], ["Si", 0.4972, 0.8301, 0.6533], ["Si", 0.4783, 0.0839, 0.8502], ["Si", 0.6862, 0.1831, 0.9493], ["O", 0.1485, 0.3008, 0.9622], ["Si", 0.5239, 0.3655, 0.6474], ["O", 0.1285, 0.3099, 0.7178], ["O", 0.0798, 0.3679, 0.9145], ["O", 0.6137, 0.8127, 0.959], ["O", 0.7853, 0.395, 0.8284], ["O", 0.8059, 0.4471, 0.6879], ["O", 0.5453, 0.3937, 0.6814], ["O", 0.1149, 0.7771, 0.6357], ["Si", 0.3959, 0.3725, 0.8242], ["Si", 0.6177, 0.5568, 0.8006], ["O", 0.0232, 0.4535, 0.8474], ["O", 0.8704, 0.0353, 0.712], ["Si", 0.6715, 0.4006, 0.8488], ["Si", 0.3845, 0.869, 0.8908], ["N", 0.0431, 0.0241, 0.7893], ["O", 0.2521, 0.5707, 0.9565], ["Si", 0.6954, 0.5493, 0.9046], ["N", 0.4436, 0.5065, 0.7999], ["O", 0.6711, 0.4028, 0.6334], ["La", 0.259, 0.56, 0.6846], ["O", 0.9419, 0.969, 0.8656], ["O", 0.9948, 0.0045, 0.9619], ["N", 0.5298, 0.9901, 0.8718], ["Si", 0.9954, 0.678, 0.9366], ["Si", 0.5828, 0.7837, 0.9252], ["O", 0.4772, 0.4952, 0.9642], ["O", 0.7385, 0.2117, 0.7732], ["O", 0.7327, 0.5301, 0.8714], ["O", 0.3319, 0.4375, 0.9188], ["Si", 0.1594, 0.5829, 0.7812], ["Si", 0.214, 0.1313, 0.7833], ["Si", 0.9378, 0.4394, 0.702], ["La", 0.3542, 0.222, 0.8909], ["Si", 0.3802, 0.6084, 0.7891], ["O", 0.6916, 0.646, 0.7214], ["Si", 0.4492, 0.0788, 0.6649], ["N", 0.7343, 0.7254, 0.8034], ["O", 0.844, 0.6039, 0.9205], ["O", 0.048, 0.9819, 0.6354], ["La", 0.5381, 0.222, 0.7811], ["O", 0.3194, 0.0469, 0.8572], ["N", 0.2684, 0.2585, 0.7596], ["La", 0.9662, 0.7835, 0.7897], ["N", 0.8778, 0.326, 0.729], ["N", 0.2648, 0.7682, 0.867], ["O", 0.7045, 0.9117, 0.8335], ["La", 0.7457, 0.7966, 0.6825], ["O", 0.1412, 0.1035, 0.9159], ["N", 0.6458, 0.8355, 0.6422], ["O", 0.5246, 0.0566, 0.9604], ["N", 0.1152, 0.6552, 0.9193], ["La", 0.1025, 0.823, 0.8733], ["Si", 0.9014, 0.3231, 0.7648], ["Si", 0.492, 0.4925, 0.9307], ["N", 0.9857, 0.6561, 0.973], ["O", 0.9056, 0.6372, 0.7427], ["Si", 0.0112, 0.829, 0.6468], ["O", 0.6795, 0.508, 0.7733], ["Si", 0.675, 0.0544, 0.8904], ["O", 0.0117, 0.8425, 0.682], ["O", 0.7813, 0.9769, 0.7801], ["N", 0.2523, 0.5191, 0.7599], ["Si", 0.6795, 0.8435, 0.8013], ["O", 0.2924, 0.9995, 0.6791], ["N", 0.2612, 0.6152, 0.8104], ["O", 0.3139, 0.2131, 0.8118], ["O", 0.8197, 0.1192, 0.8725], ["O", 0.8021, 0.1452, 0.9615], ["N", 0.5757, 0.1663, 0.69], ["Si", 0.6428, 0.3376, 0.6964], ["O", 0.5234, 0.7668, 0.786], ["Si", 0.2641, 0.7023, 0.9363], ["N", 0.612, 0.6499, 0.9145], ["Si", 0.1999, 0.4197, 0.9382], ["O", 0.4485, 0.9879, 0.7493], ["Si", 0.9436, 0.1, 0.7901], ["O", 0.0038, 0.3957, 0.6747], ["N", 0.4161, 0.7612, 0.9156], ["Si", 0.1189, 0.0032, 0.9431], ["Si", 0.361, 0.9851, 0.9465], ["O", 0.0453, 0.846, 0.9296], ["N", 0.1726, 0.7314, 0.765], ["O", 0.4814, 0.786, 0.6876], ["O", 0.6885, 0.9332, 0.9089], ["La", 0.9467, 0.1301, 0.9207], ["Si", 0.0744, 0.6969, 0.733], ["O", 0.3, 0.8249, 0.9621], ["Si", 0.7292, 0.5483, 0.7396], ["N", 0.5547, 0.3964, 0.9157], ["Si", 0.1578, 0.9575, 0.6986], ["N", 0.3436, 0.9743, 0.9117], ["O", 0.3338, 0.3778, 0.8547], ["Si", 0.2835, 0.9094, 0.7553], ["O", 0.3517, 0.6869, 0.6402], ["N", 0.4798, 0.9726, 0.6433], ["O", 0.8564, 0.205, 0.6355], ["N", 0.9805, 0.4732, 0.7868], ["N", 0.0853, 0.5966, 0.7082], ["O", 0.7082, 0.325, 0.9627], ["Si", 0.9994, 0.2807, 0.6524], ["O", 0.4494, 0.4473, 0.6353], ["Si", 0.8553, 0.0253, 0.8486], ["Si", 0.0333, 0.1488, 0.7041], ["Si", 0.1746, 0.3348, 0.7533], ["O", 0.4233, 0.1901, 0.6414], ["O", 0.9341, 0.1398, 0.8233], ["N", 0.0064, 0.2475, 0.7696]]}, "structure_after_r2scan": {"lattice_angstrom": [[9.567, 5.524, 0.0], [-9.567, 5.524, 0.0], [0.0, 0.0, 46.815]], "sites_fractional": [["Ga", 0.0053, 0.5003, 0.5925], ["Ga", 0.1663, 0.8305, 0.5981], ["Ga", 0.0079, 0.0027, 0.5985], ["Ga", 0.1726, 0.3426, 0.598], ["Ga", 0.3405, 0.6707, 0.6016], ["Ga", 0.3421, 0.1696, 0.5994], ["Ga", 0.4986, 0.5007, 0.5974], ["Ga", 0.6703, 0.8372, 0.6029], ["Ga", 0.5016, 0.0003, 0.6026], ["Ga", 0.6724, 0.3405, 0.5978], ["Ga", 0.8335, 0.6698, 0.6008], ["Ga", 0.8352, 0.1709, 0.5986], ["N", 0.1741, 0.6672, 0.5856], ["N", 0.3347, 0.0003, 0.5868], ["N", 0.1759, 0.1747, 0.5868], ["N", 0.3367, 0.5076, 0.5848], ["N", 0.5037, 0.8376, 0.5863], ["N", 0.5016, 0.3337, 0.5839], ["N", 0.6683, 0.6688, 0.5866], ["N", 0.8389, 0.0037, 0.5869], ["N", 0.6658, 0.1686, 0.5865], ["N", 0.8415, 0.5077, 0.5852], ["N", 0.0004, 0.8324, 0.5841], ["N", 0.0022, 0.3335, 0.5829], ["Ga", 0.1699, 0.6682, 0.5434], ["Ga", 0.3345, 0.0006, 0.5445], ["Ga", 0.1683, 0.1678, 0.5443], ["Ga", 0.3339, 0.502, 0.5437], ["Ga", 0.5009, 0.8341, 0.545], ["Ga", 0.4995, 0.3331, 0.5432], ["Ga", 0.6674, 0.668, 0.5447], ["Ga", 0.8333, 0.9995, 0.5447], ["Ga", 0.6655, 0.1659, 0.5445], ["Ga", 0.8333, 0.5018, 0.5432], ["Ga", 0.9994, 0.8327, 0.5435], ["Ga", 0.9999, 0.3319, 0.5422], ["N", 0.0, 0.5, 0.5302], ["N", 0.1667, 0.8333, 0.5302], ["N", 0.0, 0.0, 0.5302], ["N", 0.1667, 0.3333, 0.5302], ["N", 0.3333, 0.6667, 0.5302], ["N", 0.3333, 0.1667, 0.5302], ["N", 0.5, 0.5, 0.5302], ["N", 0.6667, 0.8333, 0.5302], ["N", 0.5, 0.0, 0.5302], ["N", 0.6667, 0.3333, 0.5302], ["N", 0.8333, 0.6667, 0.5302], ["N", 0.8333, 0.1667, 0.5302], ["Ga", 0.0, 0.5, 0.4884], ["Ga", 0.1667, 0.8333, 0.4884], ["Ga", 0.0, 0.0, 0.4884], ["Ga", 0.1667, 0.3333, 0.4884], ["Ga", 0.3333, 0.6667, 0.4884], ["Ga", 0.3333, 0.1667, 0.4884], ["Ga", 0.5, 0.5, 0.4884], ["Ga", 0.6667, 0.8333, 0.4884], ["Ga", 0.5, 0.0, 0.4884], ["Ga", 0.6667, 0.3333, 0.4884], ["Ga", 0.8333, 0.6667, 0.4884], ["Ga", 0.8333, 0.1667, 0.4884], ["N", 0.1667, 0.6667, 0.4747], ["N", 0.3333, 1.0, 0.4747], ["N", 0.1667, 0.1667, 0.4747], ["N", 0.3333, 0.5, 0.4747], ["N", 0.5, 0.8333, 0.4747], ["N", 0.5, 0.3333, 0.4747], ["N", 0.6667, 0.6667, 0.4747], ["N", 0.8333, 1.0, 0.4747], ["N", 0.6667, 0.1667, 0.4747], ["N", 0.8333, 0.5, 0.4747], ["N", 0.0, 0.8333, 0.4747], ["N", 1.0, 0.3333, 0.4747], ["Ga", 0.1667, 0.6667, 0.4329], ["Ga", 0.3333, 1.0, 0.4329], ["Ga", 0.1667, 0.1667, 0.4329], ["Ga", 0.3333, 0.5, 0.4329], ["Ga", 0.5, 0.8333, 0.4329], ["Ga", 0.5, 0.3333, 0.4329], ["Ga", 0.6667, 0.6667, 0.4329], ["Ga", 0.8333, 1.0, 0.4329], ["Ga", 0.6667, 0.1667, 0.4329], ["Ga", 0.8333, 0.5, 0.4329], ["Ga", 0.0, 0.8333, 0.4329], ["Ga", 1.0, 0.3333, 0.4329], ["N", 0.0, 0.5, 0.4192], ["N", 0.1667, 0.8333, 0.4192], ["N", 0.0, 0.0, 0.4192], ["N", 0.1667, 0.3333, 0.4192], ["N", 0.3333, 0.6667, 0.4192], ["N", 0.3333, 0.1667, 0.4192], ["N", 0.5, 0.5, 0.4192], ["N", 0.6667, 0.8333, 0.4192], ["N", 0.5, 0.0, 0.4192], ["N", 0.6667, 0.3333, 0.4192], ["N", 0.8333, 0.6667, 0.4192], ["N", 0.8333, 0.1667, 0.4192], ["Ga", 0.0, 0.5, 0.3774], ["Ga", 0.1667, 0.8333, 0.3774], ["Ga", 0.0, 0.0, 0.3774], ["Ga", 0.1667, 0.3333, 0.3774], ["Ga", 0.3333, 0.6667, 0.3774], ["Ga", 0.3333, 0.1667, 0.3774], ["Ga", 0.5, 0.5, 0.3774], ["Ga", 0.6667, 0.8333, 0.3774], ["Ga", 0.5, 0.0, 0.3774], ["Ga", 0.6667, 0.3333, 0.3774], ["Ga", 0.8333, 0.6667, 0.3774], ["Ga", 0.8333, 0.1667, 0.3774], ["N", 0.1667, 0.6667, 0.3637], ["N", 0.3333, 1.0, 0.3637], ["N", 0.1667, 0.1667, 0.3637], ["N", 0.3333, 0.5, 0.3637], ["N", 0.5, 0.8333, 0.3637], ["N", 0.5, 0.3333, 0.3637], ["N", 0.6667, 0.6667, 0.3637], ["N", 0.8333, 1.0, 0.3637], ["N", 0.6667, 0.1667, 0.3637], ["N", 0.8333, 0.5, 0.3637], ["N", 0.0, 0.8333, 0.3637], ["N", 1.0, 0.3333, 0.3637], ["H", 0.3333, 1.0, 0.342], ["H", 0.1667, 0.1667, 0.342], ["H", 0.3333, 0.5, 0.342], ["H", 0.5, 0.8333, 0.342], ["H", 0.6667, 0.6667, 0.342], ["H", 0.6667, 0.1667, 0.342], ["H", 0.8333, 0.5, 0.342], ["H", 0.0, 0.8333, 0.342], ["H", 1.0, 0.3333, 0.342], ["Ga", 0.9907, 0.512, 0.9992], ["Ga", 0.1548, 0.8167, 0.9981], ["Ga", 0.9946, 0.0007, 0.0014], ["Ga", 0.1638, 0.3306, 0.0012], ["Ga", 0.3263, 0.6568, 0.0016], ["Ga", 0.3192, 0.1505, 0.9994], ["Ga", 0.4995, 0.4964, 0.0008], ["Ga", 0.6613, 0.8282, 0.9963], ["Ga", 0.497, 0.9968, 0.0026], ["Ga", 0.6639, 0.3302, 0.0015], ["Ga", 0.8468, 0.6652, 0.0001], ["Ga", 0.8301, 0.1656, 0.0003], ["N", 0.1662, 0.6609, 0.0148], ["N", 0.3272, 0.9887, 0.0143], ["N", 0.1628, 0.1651, 0.0147], ["N", 0.3321, 0.4965, 0.0146], ["N", 0.4957, 0.8265, 0.0124], ["N", 0.491, 0.323, 0.0122], ["N", 0.6729, 0.6671, 0.0113], ["N", 0.8247, 0.996, 0.0129], ["N", 0.6633, 0.1622, 0.015], ["N", 0.823, 0.4929, 0.0165], ["N", 0.0019, 0.8396, 0.0147], ["N", 0.996, 0.3385, 0.0117], ["Ga", 0.1666, 0.6666, 0.0558], ["Ga", 0.3318, 0.9981, 0.0554], ["Ga", 0.1666, 0.1663, 0.0558], ["Ga", 0.3329, 0.4995, 0.0559], ["Ga", 0.4999, 0.8323, 0.0551], ["Ga", 0.4985, 0.3313, 0.0548], ["Ga", 0.669, 0.6678, 0.0542], ["Ga", 0.8317, 0.999, 0.0549], ["Ga", 0.6667, 0.1666, 0.0561], ["Ga", 0.8324, 0.4994, 0.0567], ["Ga", 0.0009, 0.8345, 0.0557], ["Ga", 0.9992, 0.335, 0.0545], ["N", 0.0, 0.5, 0.0691], ["N", 0.1667, 0.8333, 0.0691], ["N", 0.0, 0.0, 0.0691], ["N", 0.1667, 0.3333, 0.0691], ["N", 0.3333, 0.6667, 0.0691], ["N", 0.3333, 0.1667, 0.0691], ["N", 0.5, 0.5, 0.0691], ["N", 0.6667, 0.8333, 0.0691], ["N", 0.5, 0.0, 0.0691], ["N", 0.6667, 0.3333, 0.0691], ["N", 0.8333, 0.6667, 0.0691], ["N", 0.8333, 0.1667, 0.0691], ["Ga", 0.0, 0.5, 0.111], ["Ga", 0.1667, 0.8333, 0.111], ["Ga", 0.0, 0.0, 0.111], ["Ga", 0.1667, 0.3333, 0.111], ["Ga", 0.3333, 0.6667, 0.111], ["Ga", 0.3333, 0.1667, 0.111], ["Ga", 0.5, 0.5, 0.111], ["Ga", 0.6667, 0.8333, 0.111], ["Ga", 0.5, 0.0, 0.111], ["Ga", 0.6667, 0.3333, 0.111], ["Ga", 0.8333, 0.6667, 0.111], ["Ga", 0.8333, 0.1667, 0.111], ["N", 0.1667, 0.6667, 0.1246], ["N", 0.3333, 1.0, 0.1246], ["N", 0.1667, 0.1667, 0.1246], ["N", 0.3333, 0.5, 0.1246], ["N", 0.5, 0.8333, 0.1246], ["N", 0.5, 0.3333, 0.1246], ["N", 0.6667, 0.6667, 0.1246], ["N", 0.8333, 1.0, 0.1246], ["N", 0.6667, 0.1667, 0.1246], ["N", 0.8333, 0.5, 0.1246], ["N", 0.0, 0.8333, 0.1246], ["N", 1.0, 0.3333, 0.1246], ["Ga", 0.1667, 0.6667, 0.1664], ["Ga", 0.3333, 1.0, 0.1664], ["Ga", 0.1667, 0.1667, 0.1664], ["Ga", 0.3333, 0.5, 0.1664], ["Ga", 0.5, 0.8333, 0.1664], ["Ga", 0.5, 0.3333, 0.1664], ["Ga", 0.6667, 0.6667, 0.1664], ["Ga", 0.8333, 1.0, 0.1664], ["Ga", 0.6667, 0.1667, 0.1664], ["Ga", 0.8333, 0.5, 0.1664], ["Ga", 0.0, 0.8333, 0.1664], ["Ga", 1.0, 0.3333, 0.1664], ["N", 0.0, 0.5, 0.1801], ["N", 0.1667, 0.8333, 0.1801], ["N", 0.0, 0.0, 0.1801], ["N", 0.1667, 0.3333, 0.1801], ["N", 0.3333, 0.6667, 0.1801], ["N", 0.3333, 0.1667, 0.1801], ["N", 0.5, 0.5, 0.1801], ["N", 0.6667, 0.8333, 0.1801], ["N", 0.5, 0.0, 0.1801], ["N", 0.6667, 0.3333, 0.1801], ["N", 0.8333, 0.6667, 0.1801], ["N", 0.8333, 0.1667, 0.1801], ["Ga", 0.0, 0.5, 0.2219], ["Ga", 0.1667, 0.8333, 0.2219], ["Ga", 0.0, 0.0, 0.2219], ["Ga", 0.1667, 0.3333, 0.2219], ["Ga", 0.3333, 0.6667, 0.2219], ["Ga", 0.3333, 0.1667, 0.2219], ["Ga", 0.5, 0.5, 0.2219], ["Ga", 0.6667, 0.8333, 0.2219], ["Ga", 0.5, 0.0, 0.2219], ["Ga", 0.6667, 0.3333, 0.2219], ["Ga", 0.8333, 0.6667, 0.2219], ["Ga", 0.8333, 0.1667, 0.2219], ["N", 0.1667, 0.6667, 0.2356], ["N", 0.3333, 1.0, 0.2356], ["N", 0.1667, 0.1667, 0.2356], ["N", 0.3333, 0.5, 0.2356], ["N", 0.5, 0.8333, 0.2356], ["N", 0.5, 0.3333, 0.2356], ["N", 0.6667, 0.6667, 0.2356], ["N", 0.8333, 1.0, 0.2356], ["N", 0.6667, 0.1667, 0.2356], ["N", 0.8333, 0.5, 0.2356], ["N", 0.0, 0.8333, 0.2356], ["N", 1.0, 0.3333, 0.2356], ["H", 0.3333, 1.0, 0.2574], ["H", 0.1667, 0.1667, 0.2574], ["H", 0.3333, 0.5, 0.2574], ["H", 0.5, 0.8333, 0.2574], ["H", 0.6667, 0.6667, 0.2574], ["H", 0.6667, 0.1667, 0.2574], ["H", 0.8333, 0.5, 0.2574], ["H", 0.0, 0.8333, 0.2574], ["H", 1.0, 0.3333, 0.2574], ["O", 0.8565, 0.7246, 0.6397], ["O", 0.6568, 0.399, 0.7297], ["N", 0.5853, 0.4402, 0.8237], ["O", 0.1539, 0.1089, 0.7032], ["N", 0.2686, 0.065, 0.9622], ["La", 0.6924, 0.0897, 0.7293], ["O", 0.2762, 0.0321, 0.7789], ["O", 0.0189, 0.1847, 0.6701], ["O", 0.1493, 0.3895, 0.6342], ["O", 0.993, 0.6742, 0.8274], ["O", 0.6892, 0.1846, 0.915], ["La", 0.2518, 0.5652, 0.8599], ["N", 0.1703, 0.8967, 0.7285], ["O", 0.5706, 0.2611, 0.8632], ["Si", 0.9595, 0.5112, 0.8228], ["O", 0.5192, 0.1039, 0.8169], ["Si", 0.5062, 0.8388, 0.6537], ["Si", 0.475, 0.0949, 0.8492], ["Si", 0.6832, 0.1922, 0.9494], ["O", 0.1608, 0.3102, 0.9626], ["Si", 0.5292, 0.3724, 0.6475], ["O", 0.1387, 0.3261, 0.7172], ["O", 0.0733, 0.3712, 0.916], ["O", 0.6214, 0.8299, 0.9583], ["O", 0.7937, 0.4042, 0.8294], ["O", 0.8162, 0.464, 0.6868], ["O", 0.5523, 0.4029, 0.6811], ["O", 0.1252, 0.7875, 0.6359], ["Si", 0.4098, 0.3926, 0.8237], ["Si", 0.6306, 0.5786, 0.8003], ["O", 0.0377, 0.4721, 0.8464], ["O", 0.886, 0.0476, 0.7134], ["Si", 0.6781, 0.4129, 0.8486], ["Si", 0.3835, 0.8811, 0.8911], ["N", 0.053, 0.046, 0.7915], ["O", 0.2493, 0.5782, 0.9566], ["Si", 0.6949, 0.5597, 0.9046], ["N", 0.4553, 0.527, 0.7996], ["O", 0.6765, 0.4136, 0.6329], ["La", 0.2742, 0.5839, 0.691], ["O", 0.938, 0.015, 0.8698], ["O", 0.9933, 0.0148, 0.9619], ["N", 0.5236, 0.0004, 0.8712], ["Si", 0.9932, 0.6848, 0.9372], ["Si", 0.5843, 0.7983, 0.9246], ["O", 0.4783, 0.5141, 0.9636], ["O", 0.7484, 0.2301, 0.7727], ["O", 0.7386, 0.5409, 0.8719], ["O", 0.3305, 0.4509, 0.9181], ["Si", 0.1695, 0.6017, 0.7805], ["Si", 0.2229, 0.1504, 0.7838], ["Si", 0.9482, 0.4586, 0.7016], ["La", 0.3527, 0.2305, 0.8903], ["Si", 0.3919, 0.6273, 0.7876], ["O", 0.695, 0.6603, 0.7208], ["Si", 0.4615, 0.089, 0.665], ["N", 0.7478, 0.7473, 0.8033], ["O", 0.8421, 0.6152, 0.9212], ["O", 0.0541, 0.9895, 0.6354], ["La", 0.5464, 0.2412, 0.7808], ["O", 0.3166, 0.0574, 0.8567], ["N", 0.2751, 0.2729, 0.7592], ["La", 0.9819, 0.807, 0.7901], ["N", 0.8873, 0.3435, 0.7282], ["N", 0.2633, 0.7774, 0.8677], ["O", 0.7087, 0.9313, 0.8329], ["La", 0.7625, 0.816, 0.6827], ["O", 0.1405, 0.1086, 0.9157], ["N", 0.654, 0.8427, 0.6423], ["O", 0.522, 0.0641, 0.961], ["N", 0.1132, 0.664, 0.9198], ["La", 0.0976, 0.8179, 0.8743], ["Si", 0.9112, 0.3416, 0.7642], ["Si", 0.491, 0.5063, 0.93], ["N", 0.9832, 0.657, 0.9734], ["O", 0.9122, 0.6577, 0.7423], ["Si", 0.0202, 0.8374, 0.647], ["O", 0.6871, 0.5269, 0.7726], ["Si", 0.6676, 0.0712, 0.8901], ["O", 0.0236, 0.8556, 0.682], ["O", 0.7918, 0.9969, 0.7796], ["N", 0.2624, 0.5375, 0.7583], ["Si", 0.6902, 0.863, 0.8006], ["O", 0.3051, 0.0071, 0.6793], ["N", 0.2746, 0.636, 0.809], ["O", 0.3294, 0.2335, 0.8114], ["O", 0.807, 0.1472, 0.8708], ["O", 0.8002, 0.1551, 0.9608], ["N", 0.5893, 0.1808, 0.6896], ["Si", 0.6543, 0.3518, 0.6961], ["O", 0.5362, 0.7849, 0.7843], ["Si", 0.2625, 0.7099, 0.9362], ["N", 0.6126, 0.6639, 0.9137], ["Si", 0.1982, 0.4255, 0.9384], ["O", 0.4562, 0.0076, 0.749], ["Si", 0.9526, 0.121, 0.7903], ["O", 0.022, 0.4218, 0.6746], ["N", 0.4155, 0.7732, 0.9159], ["Si", 0.1172, 0.0122, 0.9435], ["Si", 0.3585, 0.9931, 0.9468], ["O", 0.0441, 0.8531, 0.9313], ["N", 0.1802, 0.7504, 0.7648], ["O", 0.4977, 0.8058, 0.6884], ["O", 0.6847, 0.9487, 0.9076], ["La", 0.9438, 0.1325, 0.9165], ["Si", 0.0805, 0.7181, 0.7333], ["O", 0.2971, 0.8322, 0.9623], ["Si", 0.7367, 0.5657, 0.7391], ["N", 0.553, 0.4091, 0.9155], ["Si", 0.1705, 0.9753, 0.6979], ["N", 0.342, 0.9839, 0.9121], ["O", 0.3456, 0.3953, 0.8542], ["Si", 0.2914, 0.9288, 0.7555], ["O", 0.3613, 0.6944, 0.6415], ["N", 0.4896, 0.9812, 0.6433], ["O", 0.8626, 0.2342, 0.6352], ["N", 0.9905, 0.4911, 0.7864], ["N", 0.0927, 0.6162, 0.7089], ["O", 0.7035, 0.3331, 0.9631], ["Si", 0.0067, 0.3019, 0.6524], ["O", 0.4514, 0.4498, 0.6349], ["Si", 0.8512, 0.056, 0.8485], ["Si", 0.0439, 0.1652, 0.7034], ["Si", 0.1832, 0.3507, 0.7528], ["O", 0.4318, 0.197, 0.6412], ["O", 0.9353, 0.1642, 0.8228], ["N", 0.0159, 0.2655, 0.7689]]}, "definitions": "The barrier for holes is the channel's valence edge less the insulator's, and that for electrons is the insulator's conduction edge less the channel's. By our own rule, the glass's valence edge passes over one filled level for every 20 anions, which in oxides usually puts it 0.2 to 0.7 eV under the highest, and with nitrogen can put it further. Its conduction edge passes over up to as many empty levels that are spread over fewer than ten atoms.", "run_times": ["r²SCAN and HSE06 on the channel's crystal (4 atoms): 11 s on 16 vCPUs (Intel Xeon).", "melt, quench and vibrations of the glass with PET-MAD, 6 runs (114 atoms): 2,198 to 2,307 s each on 4 vCPUs (AMD EPYC).", "r²SCAN relaxation of the glass in the DFT code, 6 runs (114 atoms): 199 to 964 s each on 16 vCPUs (AMD EPYC, Intel Xeon).", "levels of the glass in the DFT code, once with HSE06 and twice with dielectric-dependent PBE0, 6 runs (114 atoms): 216 to 518 s each on 16 vCPUs (AMD EPYC, Intel Xeon).", "melt and quench of the insulator on the channel with PET-MAD, 10 runs (295 atoms): 745 to 1,909 s each on 16 vCPUs (AMD EPYC, Intel Xeon).", "r²SCAN relaxation of the stack in the DFT code, 10 runs (385 atoms): 384 to 1,201 s each on 16 vCPUs (AMD EPYC, Intel Xeon)."]}